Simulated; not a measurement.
{"reaction": "PtMe2(cod) + SiH4 → PtHMe(cod) + SiH3Me", "what": "Exchange of Me in (1,5-cyclooctadiene)dimethylplatinum with SiH4, giving the hydride and SiH3–Me, in the gas", "ligands": {"Me": "methyl", "cod": "1,5-cyclooctadiene"}, "about": "Each species is calculated as one uncharged molecule in vacuum, in its lowest form found, whatever its form in a real solid, liquid or vapour. Molecules are chosen to fill series, and some have never been made.", "series": ["Exchange of Me in PtMe2(cod) with a co-reactant, in the gas"], "method": {"program": "The DFT code, in Gaussian basis sets, with all electrons and scalar relativity (X2C).", "structures": "Shapes, conformers and spins were searched with the learned potential OrbMol-v2. The lowest few of each spin were then relaxed in PBE0-D3(BJ), which also gave the harmonic vibrations. That used x2c-TZVPPall on C and H, and the energies' basis on other atoms.", "energies": "Single points on those structures, each with a search for lower electronic states, in x2c-TZVPPall (quadruple zeta from K on) with added diffuse functions, and with no counterpoise correction. Open shells are unrestricted, and so is a singlet where that lowers it. Each species has the spin that is lowest in ωB97M-V, which is the main method. ωB97M(2) is a double hybrid. Its second-order term can fail badly for a partly filled d shell, above all in the first row.", "CCSD(T)": "On restricted Hartree–Fock orbitals, in x2c-TZVPPall, plus MP2's change on going to x2c-QZVPPall with added diffuse functions. Hf to Hg instead have cc-pwCVTZ-PP and cc-pwCVQZ-PP, with core potentials. The valence is correlated, with any shells just under it, and the rest is frozen. It isn't extrapolated to a complete basis.", "thermal_terms": "An ideal gas at 1 bar, of rigid rotors with PBE0-D3(BJ)'s unscaled harmonic vibrations. The entropy of modes under about 100 cm⁻¹ is damped by Grimme's formula. Only one conformer counts, so entropies and free energies of floppy molecules are rough. All the methods share these terms, and the spin–orbit shift.", "charges_and_bond_orders": "Intrinsic charges and spin populations come from the DFT code's own form of intrinsic atomic orbitals, and bond orders are Wiberg–Mayer indices in similar orbitals.", "spin_orbit_coupling": "Its shift is that of self-consistent two-component PBE0, in a triple-zeta basis with spin–orbit core potentials on heavy atoms. A light degenerate radical has its first-order lowering instead, and a free F, Cl or Br atom has its hydride's shift plus that lowering (an atom's from the DFT code's built-in PBE atom)."}, "check_against_measurements": "This reaction counts as unchecked, as the check had too few cases like it. On 30 measured exchange enthalpies (nearly all the mean, per ligand, of replacing all of a centre's halides, methyls or hydrides with HF or water), ωB97M-V is off by a mean of 5 kJ/mol (11%), and passes the marks that were set beforehand.", "check_of_the_search": "Of 139 random reactions that were searched again, with 2.5 times the effort and other random starts, 0 of 263 species and 2 of 32 saddles came out over 4 kJ/mol lower. The largest fall in a barrier was 41 kJ/mol (13%). The reaction enthalpies moved by a mean of 0.1 kJ/mol (0.04%). That leaves out 1 whose repeat hadn't ended.", "products_less_reactants": {"enthalpy_at_298_K_kJ_per_mol": {"ωB97M-V": -36.3, "PBE0-D3(BJ)": -36.4, "r²SCAN-D4": -34.9, "ωB97M(2)": -29.4, "CCSD(T)": -28.7}, "agreement": "The 5 values agree on its sign. They span 8 kJ/mol, or 21% of ωB97M-V's.", "its_parts_kJ_per_mol": {"ωB97M-V electronic energy": -38.0, "spin–orbit shift": 0.3, "PBE0-D3(BJ) zero-point energy": 3.4, "heating to 298 K": -1.9}, "PBE0-D3(BJ)_entropy_at_298_K_J_per_mol_K": 24, "ωB97M-V_Gibbs_energy_at_1_bar_kJ_per_mol": {"298 K": -43, "500 K": -49, "700 K": -54}, "D3(BJ)_dispersion's_part_of_PBE0's_value_kJ_per_mol": 5.5}, "barrier": {"path": "One step, in the reactant's spin, in which one molecule of silane passes a hydrogen to the centre and takes the ligand, through a four-membered ring. No other mechanism was searched, and one may be faster. Oxidative addition followed by reductive elimination, a common path on a centre with d electrons to spare, wasn't searched.", "no_result": "In 32 tries the learned potential OrbMol-v2 found no saddle point that joins these reactants and products. That doesn't show that there is none."}, "species": [{"species": "PtMe2(cod)", "name": "(1,5-cyclooctadiene)dimethylplatinum", "formula": "C10H18Pt", "spin": "singlet", "spins_tried": ["singlet", "triplet"], "starts_relaxed": {"by the learned potential": 46, "by DFT, until clearly higher": 3}, "in_PBE0-D3(BJ)": {"bonds_to_the_centre": [{"ligand": "Me", "count": 2, "distances_Å": {"Pt–C": 2.052}, "bond_order": 0.7, "relaxed_force_constant_N_per_m": 246, "ligand's_intrinsic_charge_e": -0.34}, {"ligand": "cod", "count": 1, "binds": "by 4 of its 4 possible donor atoms", "distances_Å": {"Pt–C": [2.199, 2.2, 2.223, 2.224]}, "sum_of_those_bonds'_orders": 1.37, "ligand's_intrinsic_charge_e": -0.09}], "angles_degrees": {"C–Pt–C": [86], "C–Pt–cod": [137]}, "centre's_charge_e": {"intrinsic": 0.76, "Bader": 0.41}, "dipole_moment_D": 3.68, "highest_filled_level_eV": -6.27, "orbital_gap_eV": 5.4, "zero_point_energy_kJ_per_mol": 672.9, "entropy_at_298_K_J_per_mol_K": 458, "strongest_harmonic_infrared_bands_[cm⁻¹,km/mol]": [[3016, 110], [3027, 66], [3076, 68], [3089, 60], [3112, 85]], "atoms_Å": "Pt 0.000 0.000 0.000; C 1.460 0.282 -1.415; H 2.051 1.163 -1.147; H 2.141 -0.571 -1.490; H 1.032 0.471 -2.402; C -0.978 1.571 -0.885; H -0.290 2.379 -1.144; H -1.772 1.978 -0.252; H -1.433 1.224 -1.818; C -0.377 -0.507 3.037; C 1.112 -0.679 2.710; C 1.383 -1.113 1.297; C 0.659 -2.043 0.577; C -0.496 -2.848 1.123; C -1.861 -2.201 0.861; C -1.856 -0.701 0.952; C -1.177 0.057 1.886; H -0.471 0.168 3.890; H -0.812 -1.454 3.356; H 1.619 0.277 2.858; H 1.573 -1.380 3.416; H 2.366 -0.849 0.919; H 1.114 -2.422 -0.332; H -0.350 -3.019 2.190; H -0.484 -3.836 0.659; H -2.613 -2.618 1.543; H -2.189 -2.463 -0.147; H -2.644 -0.206 0.392; H -1.460 1.100 1.971"}}, {"species": "SiH4", "name": "silane", "formula": "H4Si", "smiles": "[SiH4]", "spin": "singlet"}, {"species": "PtHMe(cod)", "name": "(1,5-cyclooctadiene)hydrido(methyl)platinum", "formula": "C9H16Pt", "spin": "singlet", "spins_tried": ["singlet", "triplet"], "starts_relaxed": {"by the learned potential": 46, "by DFT, until clearly higher": 2}, "in_PBE0-D3(BJ)": {"bonds_to_the_centre": [{"ligand": "H", "count": 1, "distances_Å": {"Pt–H": 1.582}, "bond_order": 0.69, "relaxed_force_constant_N_per_m": 267, "ligand's_intrinsic_charge_e": -0.22}, {"ligand": "Me", "count": 1, "distances_Å": {"Pt–C": 2.051}, "bond_order": 0.7, "relaxed_force_constant_N_per_m": 248, "ligand's_intrinsic_charge_e": -0.35}, {"ligand": "cod", "count": 1, "binds": "by 4 of its 4 possible donor atoms", "distances_Å": {"Pt–C": [2.195, 2.221, 2.226, 2.251]}, "sum_of_those_bonds'_orders": 1.3, "ligand's_intrinsic_charge_e": -0.07}], "angles_degrees": {"C–Pt–H": [85], "C–Pt–cod": [138], "H–Pt–cod": [138]}, "centre's_charge_e": {"intrinsic": 0.64, "Bader": 0.31}, "dipole_moment_D": 3.83, "highest_filled_level_eV": -6.36, "orbital_gap_eV": 5.35, "zero_point_energy_kJ_per_mol": 598.0, "entropy_at_298_K_J_per_mol_K": 431, "strongest_harmonic_infrared_bands_[cm⁻¹,km/mol]": [[2201, 144], [3016, 57], [3027, 63], [3076, 64], [3110, 48]], "atoms_Å": "Pt 0.000 0.000 0.000; H 0.778 1.279 0.512; C -1.303 1.353 -0.822; H -1.812 1.914 -0.032; H -0.775 2.085 -1.437; H -2.065 0.868 -1.442; C -1.336 -2.425 1.197; C 0.118 -2.629 1.644; C 1.003 -1.438 1.363; C 1.772 -1.275 0.225; C 1.807 -2.198 -0.960; C 0.438 -2.766 -1.359; C -0.688 -1.774 -1.201; C -1.485 -1.657 -0.085; H -1.843 -3.394 1.116; H -1.869 -1.869 1.971; H 0.124 -2.823 2.719; H 0.542 -3.519 1.179; H 1.265 -0.830 2.222; H 2.599 -0.575 0.281; H 2.212 -1.630 -1.800; H 2.513 -3.019 -0.780; H 0.215 -3.667 -0.789; H 0.483 -3.077 -2.405; H -1.046 -1.306 -2.112; H -2.427 -1.130 -0.200"}}, {"species": "SiH3Me", "name": "methylsilane", "formula": "CH6Si", "spin": "singlet", "starts_relaxed": {"by the learned potential": 16, "by DFT, until clearly higher": 3}, "in_PBE0-D3(BJ)": {"bonds_to_the_centre": [{"ligand": "H", "count": 3, "distances_Å": {"Si–H": 1.487}, "bond_order": 0.96, "relaxed_force_constant_N_per_m": 280, "ligand's_intrinsic_charge_e": -0.13}, {"ligand": "Me", "count": 1, "distances_Å": {"Si–C": 1.87}, "bond_order": 0.95, "relaxed_force_constant_N_per_m": 289, "ligand's_intrinsic_charge_e": -0.27}], "angles_degrees": {"C–Si–H": [111], "H–Si–H": [108]}, "centre's_charge_e": {"intrinsic": 0.65, "Bader": 2.72}, "dipole_moment_D": 0.82, "highest_filled_level_eV": -9.23, "orbital_gap_eV": 9.03, "zero_point_energy_kJ_per_mol": 159.6, "entropy_at_298_K_J_per_mol_K": 255, "strongest_harmonic_infrared_bands_[cm⁻¹,km/mol]": [[515, 17], [880, 124], [934, 200], [951, 71], [2213, 326]], "atoms_Å": "Si 0.000 0.000 0.000; H 0.834 -1.147 -0.449; H -0.952 0.337 -1.092; H -0.787 -0.435 1.185; C 1.072 1.473 0.422; H 1.771 1.227 1.223; H 1.650 1.793 -0.446; H 0.460 2.315 0.752"}}], "run_times": ["search over shapes, conformers and spins, with the learned potential OrbMol-v2, 4 runs (5 to 29 atoms): 10 to 321 s each on 4 vCPUs (AMD EPYC).", "PBE0-D3(BJ) relaxations and vibrations, in the DFT code, 2 runs (26 to 29 atoms): 313 to 319 s each on 16 vCPUs (AMD EPYC).", "single points in four functionals, with PBE0's charges and bond orders, in the DFT code, 2 runs (26 to 29 atoms): 141 to 194 s each on 16 vCPUs (AMD EPYC).", "PBE0-D3(BJ) relaxations and vibrations, in the DFT code, 2 runs (5 to 8 atoms): 10 to 16 s each on 4 vCPUs (AMD EPYC).", "single points in four functionals, with PBE0's charges and bond orders, in the DFT code, 2 runs (5 to 8 atoms): 12 to 23 s each on 4 vCPUs (AMD EPYC).", "PBE0 single points without and with spin–orbit coupling, in the DFT code, 2 runs (26 to 29 atoms): 21 to 29 s each on 8 vCPUs (AMD EPYC).", "CCSD(T) in a triple-zeta basis, and MP2 in a quadruple-zeta one, in the DFT code, 2 runs (26 to 29 atoms): 39 to 65 s each on one H200.", "PBE0 single points without and with spin–orbit coupling, in the DFT code, 2 runs (5 to 8 atoms): 2 to 3 s each on 4 vCPUs (AMD EPYC).", "CCSD(T) in a triple-zeta basis, and MP2 in a quadruple-zeta one, in the DFT code (5 atoms): 5 s on 4 vCPUs (AMD EPYC).", "CCSD(T) in a triple-zeta basis, and MP2 in a quadruple-zeta one, in the DFT code (8 atoms): 5 s on 8 vCPUs (AMD EPYC).", "search for the saddle point, with the learned potential OrbMol-v2 (34 atoms): 1,981 s on 4 vCPUs (AMD EPYC)."]}